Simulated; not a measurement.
{"formula": "Rb2Co(SeO4)2·6H2O", "space_group": "P2_1/c", "property": "effective masses", "method": {"name": "r²SCAN+U without spin–orbit coupling or phonons, as the bare bands' conductivity masses, averaged over each edge's carriers at 300 K", "program": "The DFT code and BoltzTraP2 26.3.1"}, "notes": ["A carrier's mass is the harmonic mean over directions.", "The distance to the next band is the least at one k-point, among the states within 0.1 eV of the edge.", "A density-of-states mass is that of one band with both spins which would hold as many carriers.", "The moments are held in their order, which a real crystal may have lost at 300 K. Another order, even of nearly the same energy, can halve or double a heavy mass.", "Values are capped at 50 mₑ. A heavier mass is only rough, and the interpolation's noise can make it far too light.", "These masses can depend strongly on the U, and with the same U two codes differed by a quarter in one of our tests. Real carriers in such a crystal may hop as small polarons, which are left out.", "Coordinates of k are in the reciprocal axes of the conventional cell.", "The remaining notes are on the crystal's structure and ground state.", "In our tests on oxides, the gap in r²SCAN with a U missed measured ones by 0.5 eV on average, and was about as often too wide as too narrow.", "r²SCAN+U can choose the wrong magnetic order, or give one to a crystal that really has none."], "caution": "Some of these results are doubtful; see the notes after them.", "structure": {"cell": {"a": 6.372, "b": 12.54, "c": 9.337, "beta": 104.7}, "sites": [["Rb", "4e", 0.3377, 0.1583, 0.6345], ["Co", "2a", 0, 0, 0], ["H", "4e", 0.0105, 0.6852, 0.6472], ["H", "4e", 0.0765, 0.5952, 0.7673], ["H", "4e", 0.092, 0.1239, 0.2447], ["H", "4e", 0.3133, 0.0862, 0.2128], ["H", "4e", 0.3287, 0.6391, 0.5264], ["H", "4e", 0.333, 0.5593, 0.3981], ["Se", "4e", 0.2733, 0.636, 0.0935], ["O", "4e", 0.0195, 0.1108, 0.8311], ["O", "4e", 0.0414, 0.6787, 0.122], ["O", "4e", 0.1644, 0.1095, 0.1659], ["O", "4e", 0.2308, 0.5656, 0.9406], ["O", "4e", 0.2913, 0.5658, 0.4921], ["O", "4e", 0.4017, 0.5599, 0.2326], ["O", "4e", 0.4304, 0.739, 0.0845]], "relaxed_in": "r²SCAN+U (U = 2.3 eV on Co)", "starting_structure": "a measured one from the Crystallography Open Database"}, "values": {"electron_mass_mₑ": 0.63, "electron_masses_by_direction_mₑ": {"at 19° from a": 0.61, "at 19° from the normal to the ab plane": 0.62, "along b": 0.64}, "electron_density_of_states_mass_mₑ": 0.51, "effective_density_of_conduction_states_at_300_K_per_cm3": 9.2e+18, "conduction_bottom_at": "Γ", "distance_to_the_next_conduction_band_of_its_spin_eV": 0.19, "distance_to_the_conduction_bottom_of_the_other_spin_eV": 0.02, "hole_mass_mₑ": "over 50", "hole_masses_by_direction_mₑ": {"at 3° from c": 41, "at 3° from the normal to the bc plane": "over 50", "along b": "over 50"}, "hole_density_of_states_mass_mₑ": 16, "effective_density_of_valence_states_at_300_K_per_cm3": 1.5e+21, "valence_top_at": "zone-boundary point k = (0.5, 0, 0)", "distance_to_the_next_valence_band_of_its_spin_eV": 0.0, "distance_to_the_valence_top_of_the_other_spin_eV": 0.37}, "ground_state": {"method": "r²SCAN+U", "program": "dft", "energy_above_hull_meV_per_atom": 0, "magnetic_order": "ferromagnetic", "kind_of_order_is_decided_in_this_method": false}, "notes_on_the_results": {"notes": ["Holes, whose edge lies at the zone-boundary point k = (0.5, 0, 0): 40.7 mₑ at 3° from c, 620 at 3° from the normal to the bc plane and 3600 along b, with a harmonic mean of 110. Their density-of-states mass, that of one band with both spins which would hold as many carriers as all their valleys do, is 15.6 mₑ. Two bands of one spin meet at the edge, to within 5 meV. The other spin's edge lies about 0.37 eV lower.", "The remaining notes are on the crystal's structure and ground state.", "The magnetic order is undecided, since the lowest states are too close to rank with confidence."], "on_the_method": {"known_error": "We have no test on magnets or on bands as narrow as its holes', whose masses depend strongly on the functional and the U, and whose real carriers often hop as small polarons."}}, "run_times": {"this_property": ["r²SCAN+U single point with band energies, 7 runs (62 atoms, 63 k-points, spin-polarised): from 36 s (bands at 1 k-point) to 4.3 min (bands at 320 k-points) on 16 vCPUs (AMD EPYC), summing to 17 min.", "BoltzTraP2, band interpolation and Boltzmann transport (62 atoms, 12 bands, 382 irreducible k-points): 13 s on 4 vCPUs (AMD EPYC).", "Together these used 4.6 vCPU-hours."]}}